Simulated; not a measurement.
{"formula": "Bi2Mg4O9", "space_group": "P-3c1", "property": "point defect", "of": {"defect": "interstitial O"}, "method": {"name": "HSE06 supercell at one k-point, with the atoms held where r²SCAN left them after a search in PBEsol, and corrected for its size", "program": "VASP 6.6.1, with our DFT code for the band gap and the permittivities, and pydefect 0.10.1 for the correction", "known_error": "This sort of defect wasn't checked systematically, but donors' levels deeper than 0.1 eV were 0.3 eV from measured ones on average, and anion vacancies' 0.5 eV."}, "notes": ["Charges from +2 to −2 were calculated, in a supercell of 120 atoms whose images lie 10.6 Å apart. There, at one mean-value k-point, away from Γ, VASP relaxed 18 defect structures with PBEsol, and then, with r²SCAN, the best at each charge that the defect held. A relaxation stops, often at its first step in the second functional, once it is predicted to gain under 4 meV more in the first or 8 meV in the second, and that gain is counted. One that runs out of steps may have up to 50 meV left. The size correction (after Kumagai and Oba) uses a static permittivity of 9.8 to 13.7 by axis.", "Each charge's spin was chosen at a k-point that splits degenerate levels, and in PBEsol unless another came close there, so a higher one may be the true one. Only its likeliest places were calculated, so a lower one may have been missed. Only the nearest neighbours are listed, so longer bonds may be left out.", "In such a compound of Bi, HSE06's gap may be too wide as well as too narrow, and the levels' depths err with it.", "The remaining notes are on the crystal's structure and ground state.", "The gap in r²SCAN is typically 20 to 30% too narrow, by our tests."], "caution": "Some of these results are doubtful; see the notes after them.", "structure": {"cell": {"a": 5.287, "c": 14.23}, "sites": [["Bi", "4c", 0, 0, 0.1406], ["Mg", "4d", "1/3", "2/3", 0.0166], ["Mg", "4d", "1/3", "2/3", 0.3124], ["O", "6f", 0.2966, 0, 0.25], ["O", "12g", 0.0298, 0.3704, 0.9163]], "relaxed_in": "r²SCAN", "starting_structure": "a calculated one from the Alexandria database"}, "values": {"host_band_gap_eV": 2.85, "stable_charges": [2, 1, 0], "transition_levels": [{"charges": "+2/+1", "above_valence_band_eV": 0.24, "below_conduction_band_eV": 2.6}, {"charges": "+1/0", "above_valence_band_eV": 1.21, "below_conduction_band_eV": 1.64}]}, "ground_state": {"method": "r²SCAN", "program": "our DFT code", "energy_above_hull_meV_per_atom": 0, "magnetic_order": "none"}, "notes_on_the_results": {"notes": ["VASP then ran HSE06 on four of the defect's structures and on the perfect cell, with the atoms held. Those are the states that were stable in r²SCAN or might become so, and the hybrid hasn't tested any other charge. The valence-band top is the perfect cell's highest level, moved by r²SCAN's step from its k-point to the true top, and the gap of 2.8 eV is HSE06's by our DFT code. These values leave out spin–orbit coupling, which widens the ground state's gap by 0.04 eV.", "As the Fermi level rises through the gap, the defect's charge goes from +2 to +1, then 0. (+2/+1) lies 0.24 eV above the valence-band top and 2.60 eV below the conduction-band bottom. (+1/0) lies 1.21 eV above the valence-band top and 1.64 eV below the conduction-band bottom. No negative state was found to be stable in the gap.", "Counting from the valence-band top, the study from r²SCAN's energies, in the same gap, has (+2/+1) at 0.64 eV; (+1/0) at 1.29 eV.", "At a charge of 0, it has 1 O at 1.48 Å, and one O atom has moved 0.8 Å away from it. At a charge of +1, with one unpaired electron and 84% of the atoms' spin on two O, it has 1 O at 1.36 Å. At a charge of +2, with two unpaired electrons and 63% of the atoms' spin on two O, it has 1 O at 1.33 Å.", "At a charge of +1, HSE06 leaves a force of 1.3 eV/Å, net of any in the perfect cell, on an atom, so that state might gain up to some tenths of an eV by relaxing.", "That near the valence-band top, and at so high a charge, (+2/+1) may not lie in the gap at all, given the error of the correction for the cell's size."]}, "run_times": {"this_property": ["Our DFT code, HSE06 single point with band energies (30 atoms, 36 k-points, bands at 1 k-point): 78 s on 16 vCPUs (AMD EPYC).", "Our DFT code, r²SCAN single point with band energies (30 atoms, 72 k-points, bands at 4 k-points): 20 s on 4 vCPUs (AMD EPYC).", "Our DFT code, r²SCAN DFPT Γ-point phonons, permittivity and Born charges with their ground state (30 atoms, 50 k-points, further k-points of its own for the field's response): 2.0 min on 16 vCPUs (AMD EPYC).", "pydefect, finite-size charge corrections, 20 runs: 2 to 4 s each on 4 vCPUs, summing to 57 s.", "Its runs, timed or not, include those on the perfect crystal, and the semilocal search for the defect's structures."]}}